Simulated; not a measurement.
{"molecule": "BOF2", "what": "The cross section and rate for the ionisation of difluorooxoboron by electrons, with its polarisability, in the gas", "formula": "BF2O", "about": "Each species is calculated as one molecule in vacuum, in its lowest form found. Molecules are chosen to fill series, and some have never been made.", "series": ["The ions of MOF2, in the gas", "The ions of BOFₙ, in the gas"], "method": {"structure": "The lowest form found of the neutral, a doublet, from starts that the learned potential OrbMol-v2 proposed. It was relaxed in ωB97X-D3(BJ), in PySCF.", "cross_section": "The binary-encounter-Bethe (BEB) model of Kim and Rudd (Phys. Rev. A 50, 3954), a formula with no fitted constant, on the binding and kinetic energies of Hartree–Fock orbitals from PySCF 2.15.1. Those are in def2-TZVP. The level with the largest share (99%) of the orbital that ωB97X-D3(BJ)'s ion lacks is moved to ωB97M-V's vertical ionisation energy, as is any that lies above that, and the others keep Hartree–Fock's energies, which are often too deep. The rates depend strongly on those levels, so they're rougher than the peak. It's the total over all the ions that a collision gives, but leaves out excitation followed by autoionisation. Orbitals of like energies are listed together.", "on_G₀W₀'s_levels": "The same sum, on ωB97X-D3(BJ)'s orbitals in that basis, with their binding energies from PySCF's G₀W₀ (density-fitted, by analytic continuation), and with no level moved. Each estimates a band of the photoelectron spectrum, without spin–orbit coupling, though beyond about 20 eV a real band often breaks up into satellites. Levels that DFT puts deeper than 40 eV only keep DFT's energies, and are marked so. A level's make-up is Löwdin's, in the free atoms' orbitals. Each spin has levels of its own, which only roughly stand for the ion's multiplets.", "dipole_and_polarisability": "ωB97M-V without its VV10 term, in PySCF, with all electrons in x2c-TZVPPall and diffuse functions. The polarisability is the electronic part alone, from the dipole in small static fields."}, "checks_against_measurements": ["On 13 measured peak cross sections of main-group molecules (etchants, CO2 and halides of Si, Ga, Ge and Sn), BEB on Hartree–Fock's levels is off by a mean of 1.54 Å² (20.6%), and it misses the limits that were set beforehand (20% in values, 50% in their differences, and 85% of those with the right sign). Its mean signed error is -9.8%, and its largest is 3.71 Å². Its differences between related molecules are 38% off, and 10 of the 11 that are clearly not zero have the right sign. On those 13, BEB on G₀W₀'s levels is off by 22.7%, and misses the limits too. On 7 more (alcohols, oxides of nitrogen and C2H2), which are too few to judge, the two are off by 12.5% and 20.6%, or 16.1% and 19.5% with a rough value for SiMe4.", "The rates, and the cross sections away from the peak, aren't checked.", "On 240 measured photoelectron bands up to 20 eV, of 50 small closed-shell molecules with no metal (matched in order), G₀W₀ is off by a mean of 0.24 eV (1.6%) and at most 1.0 eV, which passes the limit of 3% that was set beforehand. On 58 measured first bands of closed shells, many with heavy atoms, G₀W₀ is off by a mean of 0.15 eV (1.3%) and at most 0.5 eV, which passes the limit of 3% that was set beforehand. Radicals' aren't checked.", "On 16 measured polarisabilities (of hydrides, halides, three metallocenes and OsO4), ωB97M-V is off by a mean of 0.31 Å³ (3.6%), which passes the limit of 6% that was set beforehand, as do its trends. It had no case like this one, so this counts as unchecked."], "vertical_ionisation_energy_eV": {"ωB97M-V": 13.93, "PBE0-D3(BJ)": 13.83, "r²SCAN-D4": 13.64, "B2GP-PLYP-D3(BJ)": 14.02, "CCSD(T)": 14.05}, "Hartree–Fock_orbitals_[binding_eV,kinetic_eV,electrons]": [[15.3, 62.5, 1, "moved to the ionisation energy"], [16.6, 66.8, 1], [17.2, 73.9, 1], [18.1, 78.3, 1], [18.1, 86.9, 1], [18.6, 87.0, 3], [19.1, 79.5, 1], [20.3, 73.5, 3], [20.9, 72.2, 1], [21.4, 80.7, 1], [22.1, 75.3, 1], [22.8, 80.6, 2], [35.0, 75.1, 1], [39.2, 81.0, 1], [45.0, 102.8, 4], [211.2, 296.7, 2], [562.1, 794.5, 2], [716.7, 1013.3, 4]], "BEB_cross_section_Å²": {"15 eV": 0.0209, "20 eV": 0.269, "30 eV": 1.55, "50 eV": 3.14, "70 eV": 3.88, "100 eV": 4.27, "200 eV": 4.01, "500 eV": 2.7, "1000 eV": 1.73}, "its_peak": {"eV": 120, "Å²": 4.31}, "BEB_rate_coefficient_for_Maxwellian_electrons_m³_per_s": {"kT = 2 eV": {"value": 5.5e-18, "with_the_methods'_highest_and_lowest_ionisation_energies": [5.3e-18, 6.1e-18]}, "kT = 3 eV": {"value": 1.1e-16, "with_the_methods'_highest_and_lowest_ionisation_energies": [1.1e-16, 1.1e-16]}, "kT = 5 eV": {"value": 1.5e-15, "with_the_methods'_highest_and_lowest_ionisation_energies": [1.5e-15, 1.6e-15]}, "kT = 10 eV": {"value": 1.5e-14, "with_the_methods'_highest_and_lowest_ionisation_energies": [1.5e-14, 1.5e-14]}}, "on_G₀W₀'s_levels": {"G₀W₀_levels_[binding_eV,kinetic_eV,electrons,make-up]": [[14.1, 65.9, 1, "84% O 2p"], [14.9, 68.8, 1, "83% O 2p"], [15.8, 78.0, 1, "53% O 2p, 43% F 2p"], [15.8, 86.2, 1, "54% F 2p, 46% O 2p"], [16.4, 81.0, 1, "52% F 2p, 44% O 2p"], [16.6, 88.8, 2, "99% F 2p"], [16.9, 84.3, 2, "80% F 2p"], [18.4, 70.7, 3, "68% F 2p"], [18.8, 71.3, 1, "49% F 2p, 37% O 2p"], [19.6, 81.8, 1, "87% F 2p"], [20.0, 77.9, 1, "75% F 2p"], [20.8, 82.6, 2, "78% F 2p"], [31.5, 77.4, 1, "73% O 2s"], [33.6, 81.1, 1, "76% O 2s"], [39.0, 104.1, 3, "82% F 2s"], [39.5, 100.4, 1, "79% F 2s"], [190.4, 296.2, 2, "99% B 1s", "DFT's"], [525.6, 793.9, 2, "100% O 1s", "DFT's"], [674.9, 1012.8, 4, "100% F 1s", "DFT's"]], "BEB_cross_section_Å²": {"15 eV": 0.0172, "20 eV": 0.532, "30 eV": 2.08, "50 eV": 3.86, "70 eV": 4.63, "100 eV": 5.0, "200 eV": 4.61, "500 eV": 3.06, "1000 eV": 1.95}, "its_peak": {"eV": 114, "Å²": 5.03}, "BEB_rate_coefficient_for_Maxwellian_electrons_m³_per_s": {"kT = 2 eV": 9.5e-18, "kT = 3 eV": 1.8e-16, "kT = 5 eV": 2.3e-15, "kT = 10 eV": 2e-14}, "agreement": "Its first level, at 14.12 eV, is 1% above ωB97M-V's vertical ionisation energy. Its peak is 17% above that on Hartree–Fock's levels, and its rate at kT = 3 eV is 65% above theirs."}, "in_ωB97M-V": {"dipole_moment_D": 0.08, "mean_polarisability_Å³": 2.76}, "atoms_in_ωB97X-D3(BJ)_Å": "B 0.000 0.000 0.000; O -0.173 -0.143 -1.348; F 0.885 0.871 0.451; F -0.722 -0.736 0.826", "run_times": ["ωB97X-D3(BJ) relaxations of a neutral species, with its vibrations, and its single points in four functionals and with spin–orbit coupling, and its ions at that structure, its Hartree–Fock orbitals and its dipole in small fields, in PySCF (4 atoms): 112 s on 4 vCPUs (AMD EPYC).", "ωB97X-D3(BJ) single points of a neutral and its cation, with the neutral's Hartree–Fock orbitals and G0W0 levels, in PySCF (4 atoms): 21 s on 4 vCPUs (AMD EPYC)."]}